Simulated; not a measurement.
{"formula": "Sr2Si5N8", "space_group": "Pmn2_1", "property": "an insulator's optical gap, which is its quasiparticle gap less the exciton's binding", "method": {"name": "G₀W₀ with the Bethe–Salpeter equation, starting from the crystal as relaxed in r²SCAN", "program": "dft", "as_run": ["Optical gap by G₀W₀ and the Bethe–Salpeter equation, in the DFT code, from r²SCAN's states on its structure from r²SCAN. Spin–orbit coupling, phonons and the ions' screening are left out."], "by_quantity": ["optical gap: G₀W₀ and the Bethe–Salpeter equation, for the lowest exciton, which may be dark or indirect"], "in_general": "The lowest singlet exciton's binding energy is taken off G₀W₀'s gap from r²SCAN, which copper can make 1 eV too low. Spin–orbit coupling, phonons and the ions' screening are left out. The result missed 45 measured optical gaps above 3 eV by 0.4 eV on average, against HSE06's 0.8. It was 0.3 eV too high in d⁰ and f⁰ oxides under 5 eV, probably partly because our basis is incomplete, and averaged 0.3 too low above 5 eV. The DFT code calculates the quasiparticle levels and solves the equation. Our own scripts extrapolate both in k-points and basis, subtract the binding from the gap, and use the Wannier–Mott formula for an exciton that is too wide.", "caveats": ["Those differ slightly, which adds to the error of any difference between the runs, and can by itself fail a check.", "No parameter was fitted to measurement, but r²SCAN is G₀W₀'s usual start here because it came nearest to measured gaps in tests, which may have included this crystal."]}, "notes": ["Optical gap by G₀W₀ and the Bethe–Salpeter equation, in the DFT code, from r²SCAN's states on its structure from r²SCAN. Spin–orbit coupling, phonons and the ions' screening are left out."], "values": {"optical_gap_by_G₀W₀_and_the_Bethe–Salpeter_equation_in_eV": 4.61, "energy_of_the_lowest_direct_exciton_by_G₀W₀_and_the_Bethe–Salpeter_equation_in_eV": 4.64, "excess_of_the_least_direct_gap_over_the_band_gap_by_G₀W₀_before_the_exciton_in_eV": 0.03, "binding_energy_of_the_exciton_that_the_optical_gap_counts_in_eV": 0.46, "band_gap_by_G₀W₀_before_the_exciton_in_eV": 5.07, "is_found_to_have_a_dark_or_weak_lowest_exciton_with_no_bright_line_within_0.4_eV_(counted_as_no_if_its_brightness_isn't_calculated)": true}, "structure": {"cell": {"a": 5.707, "b": 6.834, "c": 9.331}, "sites": [["Sr", "2a", 0, 0.117, 0], ["Sr", "2a", 0, 0.1285, 0.3682], ["Si", "2a", 0, 0.5801, 0.9071], ["Si", "2a", 0, 0.5982, 0.4663], ["Si", "2a", 0, 0.9453, 0.6907], ["Si", "4b", 0.2482, 0.6672, 0.1854], ["N", "2a", 0, 0.414, 0.5951], ["N", "2a", 0, 0.5746, 0.0965], ["N", "2a", 0, 0.8093, 0.8462], ["N", "2a", 0, 0.8255, 0.5299], ["N", "4b", 0.2473, 0.0872, 0.6964], ["N", "4b", 0.2494, 0.5559, 0.3573]], "relaxed_in": "r²SCAN", "starting_structure": "a calculated one from the Materials Project"}, "notes_on_the_results": {"notes": ["Band gap by G₀W₀: 5.07 eV, indirect, from a point near k = (0, 0.2, 0) to Γ. At their nearest, the two edges' k-points lie 0.18 Å⁻¹ apart. The least direct gap is 5.10 eV, at Γ. In r²SCAN the conduction-band bottom lies elsewhere, at the zone-boundary point k = (0, 0.5, 0). G₀W₀ puts the band there 0.15 eV above its own bottom. Here k is in the reciprocal axes of the conventional cell.", "On r²SCAN's bands, all moved by one shift, the equation binds the lowest singlet exciton by 0.53 eV below the least direct gap, with an electronic permittivity of 3.91 in the random-phase approximation, after numerical corrections to the 0.52 and 0.51 eV that meshes of 32 and 54 k-points give. On G₀W₀'s own levels, by a run on a coarse mesh, that becomes 0.46 eV.", "The lowest singlet is dark, with an oscillator strength under 0.0001 per nm³. It sets the optical gap all the same, since it can still absorb a little, by itself or with a phonon. The first bright line lies about 428 meV above it.", "Optical gap: 4.61 eV, with a numerical error of about 0.08 eV. The binding energy is taken off the band gap, which lies a little under the least direct one."], "on_the_method": {"uncertainty_of_the_calculation": {"optical gap": "0.08 eV"}}}, "run_times": {"this_calculation": ["G₀W₀@r²SCAN quasiparticle energies with their ground state, 2 runs (30 atoms, 906 bands, 100 eV screening cutoff): 10 s (2 k-points) and 59 s (8 k-points) on 4 vCPUs (AMD EPYC).", "G₀W₀@r²SCAN quasiparticle energies with their ground state (30 atoms, 16 k-points, 906 bands, 100 eV screening cutoff): 1.9 min on 16 vCPUs (AMD EPYC).", "G₀W₀@r²SCAN quasiparticle energies with their ground state (30 atoms, 2 k-points, 969 bands, 105 eV screening cutoff): 1.8 min on 4 vCPUs (AMD EPYC).", "G₀W₀@r²SCAN quasiparticle energies with their ground state, 2 runs (30 atoms, 2 k-points): 2.8 min (1,832 bands, 165 eV screening cutoff) and 10 min (3,545 bands, 260 eV screening cutoff) on 16 vCPUs (AMD EPYC).", "r²SCAN single point with band energies (30 atoms, 36 k-points, bands at 2 k-points): 14 s on 4 vCPUs (AMD EPYC).", "r²SCAN single point with band energies, 3 runs (30 atoms, 120 k-points): from 11 s (bands at 12 k-points) to 37 s (bands at 53 k-points) on 16 vCPUs (AMD EPYC), summing to 67 s.", "r²SCAN DFPT permittivity and Born charges with their ground state (30 atoms, 36 k-points, 144-point k-mesh for the field's response in a reduced basis): 4.3 min on 16 vCPUs (Intel Xeon).", "BSE@r²SCAN singlet and triplet excitons with their ground state and RPA screening, 4 runs (30 atoms, 18 valence and 12 conduction bands, 292 empty bands in the screening, 50 eV screening cutoff): from 57 s (18 k-points) to 3.6 min (54 k-points) on 16 vCPUs (AMD EPYC), summing to 7.1 min.", "BSE@r²SCAN singlet and triplet excitons with their ground state and RPA screening (30 atoms, 18 k-points, 42 valence and 42 conduction bands, 954 empty bands in the screening, 110 eV screening cutoff): 3.4 min on 32 vCPUs (AMD EPYC).", "BSE@G₀W₀@r²SCAN singlet exciton with its quasiparticle energies and ground state (30 atoms, 32 k-points, 18 valence and 12 conduction bands, 826 empty bands in the screening, 100 eV screening cutoff): 69 min on 16 vCPUs (Intel Xeon).", "Together these used 28 vCPU-hours."]}}